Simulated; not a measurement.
{"what": "The passage of one Ag atom through graphene with a trivacancy.", "series": ["Metals through graphene with a trivacancy (the metal changes)", "Ag through openings in graphene (the opening changes)"], "method": "Plane-wave PAW DFT in our DFT code, with a smooth cutoff about 420 eV, Gaussian smearing of 0.05 eV, a dipole correction and a search for lower electronic states at each minimum and top. Structures, and every value that names no other method, are from r²SCAN+rVV10 on a shifted 2×2 k-mesh, at its own lattice constant. The values of HSE06+rVV10, rev-vdW-DF2, RPBE are single points at those structures, and not their own minima or saddles. HSE06's rVV10 has our DFT code's own fitted damping. RPBE has no dispersion. Each value under energies includes the change that r²SCAN+rVV10 gave on a shifted 4×4 k-mesh. The periodic cell is neutral, with one guest, and the sheet free-standing, with no substrate, metal film or field. Energies are static, with no zero-point or thermal terms, and with collinear spin and no spin–orbit coupling.", "search": "The learned potential PET-MAD-S 1.6 proposed the structures: it dropped the atom on up to ten spots of each face (or of one, where they're alike) and put it at 16 random places in the sheet, all within 2.9 Å of the defect's middle, and relaxed 2 ways through, of which 1 had its minima relaxed in DFT. The minima and tops given here were then relaxed in r²SCAN+rVV10, with every atom free and the cell fixed, the tops by a climbing elastic band. The atom was also dropped into the widest channel in r²SCAN+rVV10 itself. The path is the lowest over all those hops, which may be joined through copies by symmetry. Hops that looked far lower than the highest weren't climbed. No path was tried on which the atom stays behind in place of one of the sheet's, so a lower route may exist.", "lab_check": "The barriers are unchecked, as we found no measured one for a metal's passage through a known opening. Against related measurements, mostly on supported sheets or bulk crystals, r²SCAN+rVV10 missed two of our marks. Taking a top under the free atom's energy plus 0.3 eV as passable, it gave 4 of 5 reported outcomes (3 of them inferred with DFT's help), but not the only one that was blocked, Au at bilayer silica. For K on graphene it gave a binding 46% (0.46 eV) stronger, and a height just over 7% lower, than those on graphite, against marks of 25% and 7%. It met our marks on 6 bond lengths in graphene's holes (1.2% off on average; 4 are EXAFS fits of N-doped carbon powders) and on adatoms' sites and magnetism (5 of 6 right, but not Co's site).", "known_errors": "The search can miss a lower path or minimum. A second one, with other random starts and twice the effort, moved 5 of 58 random cases' barriers by over 0.1 eV: one down by 0.4 eV (53%), and four up by 8 to 14%. Another learned potential led DFT to a barrier over 0.1 eV lower in 2 of 27 (by 4 to 5%), and to such a deeper minimum in 1 of 28 (by 7% of its binding). Cells about twice as large moved 10 barriers by 0.05 eV on average (1.5% of their mean, but 45% of the smallest), and their binding energies by up to 7%, though the cases that depend most on the k-mesh weren't among them. In 4 cases VASP, on the same structures, differed by up to 0.02 eV in the barrier (at most 8%) and up to 0.13 eV in the binding energy (29% of that one).", "definitions": "A minimum counts if the guest has pulled none of the sheet's atoms from its place and lies within 3.7 Å of the defect's axis, or else only where no other was found. A landing is the lowest such one that an atom dropped from that side relaxed into, which can lie within the sheet, or at which the proposed paths stopped at over 0.5 Å from the middle on that side, if the way from there has the same top. A barrier is the path's top over that landing, so it leaves out the energy to get away again afterwards. The binding energy is the free atom's and the empty sheet's, less that of the deepest minimum that counts, which needn't lie on the path. A height is over the sheet's middle plane, as that lies about the atom. The solid metal is fcc Ag.", "empty_sheet": {"cell": "C69", "unstrained_lattice_constant_A": 2.455, "faces_are_alike": true, "widest_straight_channel_radius_to_the_nuclei_A": 1.91, "buckling_A": 0.0, "cell_moment_muB": {"r²SCAN+rVV10": 1.0, "HSE06+rVV10": 1.0, "rev-vdW-DF2": 1.0, "RPBE": 1.0}, "about_the_moments": "On the finer k-mesh r²SCAN+rVV10 gives the cell 0.5 μB, so these moments, and the splitting of any levels, come partly from the coarser one.", "work_function_of_the_upper_face_eV": 4.8, "about": "This is the lowest form that was found from starts near the plain cut. One whose atoms have hopped to other sites could be lower.", "largest_move_as_the_opening_relaxed_A": 0.47}, "free_atom_moment_muB": {"r²SCAN+rVV10": 1.0, "HSE06+rVV10": 1.0, "rev-vdW-DF2": 1.0, "RPBE": 1.0}, "outcome": "A trap lies on the path, out of which the atom has to climb about 1.2 eV in r²SCAN+rVV10, more than the barrier from above. In r²SCAN+rVV10 the opening holds the atom 3.2 eV more tightly than the perfect sheet does, so getting away costs more than passing.", "energies": {"barrier_from_above_eV": {"r²SCAN+rVV10": 0.02, "HSE06+rVV10": 0.05, "rev-vdW-DF2": 0.04, "RPBE": 0.1}, "binding_energy_eV": {"r²SCAN+rVV10": 3.45, "HSE06+rVV10": 3.24, "rev-vdW-DF2": 2.89, "RPBE": 1.66}, "top_over_the_free_atom_eV": {"r²SCAN+rVV10": -2.24, "HSE06+rVV10": -2.11, "rev-vdW-DF2": -2.1, "RPBE": -1.3}, "top_over_the_deepest_minimum_eV": {"r²SCAN+rVV10": 1.21, "HSE06+rVV10": 1.13, "rev-vdW-DF2": 0.78, "RPBE": 0.36}, "deepest_minimum_over_the_solid_metal_eV": {"r²SCAN+rVV10": -0.29}, "top_over_the_solid_metal_eV": {"r²SCAN+rVV10": 0.92}, "deepest_minimum_over_an_adatom_on_the_perfect_sheet_eV": {"r²SCAN+rVV10": -3.18, "HSE06+rVV10": -3.07, "rev-vdW-DF2": -2.72, "RPBE": -1.9}, "top_over_an_adatom_on_the_perfect_sheet_eV": {"r²SCAN+rVV10": -1.97, "HSE06+rVV10": -1.94, "rev-vdW-DF2": -1.94, "RPBE": -1.54}}, "agreement": {"barrier_from_above": "The 4 functionals span 0.08 eV, and agree on the sign.", "binding_energy": "The 4 functionals span 1.79 eV (52% of r²SCAN+rVV10's value), and agree on the sign.", "top_over_the_free_atom": "The 4 functionals span 0.94 eV (42% of r²SCAN+rVV10's value), and agree on the sign."}, "landing_from_above": {"height_A": 1.46, "nearest_neighbours_A": {"C": [2.12]}, "guest_hirshfeld_moment_muB": 0.0, "guest_bader_charge_e": 0.45, "largest_move_of_a_sheet_atom_A": 0.52, "cell_moment_muB": {"r²SCAN+rVV10": 0.0, "HSE06+rVV10": 0.0, "rev-vdW-DF2": 0.0, "RPBE": 0.0}, "work_function_of_the_upper_face_eV": 4.59}, "deepest_minimum": {"height_A": 0.04, "nearest_neighbours_A": {"C": [1.94, 1.99, 2.02]}, "guest_hirshfeld_moment_muB": 0.03, "guest_bader_charge_e": 0.64, "sheet_bonds_opened": ["C–C from 1.81 to 2.66 Å"], "largest_move_of_a_sheet_atom_A": 0.51, "cell_moment_muB": {"r²SCAN+rVV10": 1.0, "HSE06+rVV10": 1.0, "rev-vdW-DF2": 0.99, "RPBE": 1.0}, "work_function_of_the_upper_face_eV": 4.4}, "top_of_the_path": {"height_A": 1.36, "nearest_neighbours_A": {"C": [2.11, 2.31]}, "guest_hirshfeld_moment_muB": 0.0, "guest_bader_charge_e": 0.46, "largest_move_of_a_sheet_atom_A": 0.53, "cell_moment_muB": {"r²SCAN+rVV10": 0.0, "HSE06+rVV10": 0.0, "rev-vdW-DF2": 0.0, "RPBE": 0.0}, "work_function_of_the_upper_face_eV": 4.6, "energy_of_bending_the_sheet_alone_eV": 0.46}, "path": {"about": "From above to below, in r²SCAN+rVV10, without the finer mesh. Energies count from the landing from above, and the images' include the smearing's entropy.", "steps": [{"minimum_eV": 0.0, "height_A": 1.46, "nearest_neighbours_A": {"C": [2.12]}}, {"hop": "climbed", "top_eV": 0.02, "images_height_A": [1.46, 1.36, 0.84, 0.28, 0.04], "images_eV": [0.0, 0.02, -0.63, -1.18, -1.23], "images_cell_moment_muB": [0.0, 0.0, 1.0, 1.0, 1.0]}, {"minimum_eV": -1.23, "height_A": 0.04, "nearest_neighbours_A": {"C": [1.94, 1.99, 2.02]}}, {"hop": "a copy of another by symmetry", "top_eV": 0.02, "images_height_A": [-0.04, -0.28, -0.84, -1.36, -1.46], "images_eV": [-1.23, -1.18, -0.63, 0.02, 0.0], "images_cell_moment_muB": [1.0, 1.0, 1.0, 0.0, 0.0]}, {"minimum_eV": 0.0, "height_A": -1.46, "nearest_neighbours_A": {"C": [2.12]}}], "crosses_this_far_from_the_axis_A": 0.6}, "structures": {"about": "Cartesian positions in Å, from r²SCAN+rVV10, of the guest and of 24 of the sheet's atoms about its way.", "cell": [[14.728, 0.0, 0.0], [-7.364, 12.755, 0.0], [0.0, 0.0, 14.0]], "empty": ["C -1.23 2.19 0.00", "C 0.00 1.60 0.00", "C -1.24 3.63 0.00", "C 2.44 -4.03 0.00", "C 1.39 -1.63 0.00", "C 2.46 -2.60 0.00", "C 2.37 -0.11 0.00", "C 3.69 -0.62 0.00", "C 1.23 2.19 0.00", "C 2.40 1.37 0.00", "C 0.00 4.33 0.00", "C 1.24 3.63 0.00", "C 3.74 -2.02 0.00", "C 3.64 2.16 0.00", "C -3.69 -0.61 0.00", "C -3.74 -2.02 0.00", "C -2.46 -2.60 0.00", "C -2.38 -0.10 0.00", "C -3.65 2.17 0.00", "C -2.40 1.37 0.00", "C 0.00 -3.87 0.00", "C 1.20 -4.69 0.00", "C -1.38 -1.64 0.00", "C 0.00 -2.23 0.00"], "landing_from_above": ["Ag 0.02 -0.28 1.54", "C -1.20 2.21 0.22", "C 0.00 1.57 0.52", "C -1.23 3.64 0.05", "C 2.45 -4.04 -0.03", "C 1.38 -1.69 -0.02", "C 2.47 -2.61 -0.01", "C 2.40 -0.06 0.03", "C 3.69 -0.61 0.01", "C 1.20 2.21 0.21", "C 2.39 1.41 0.09", "C 0.00 4.35 0.03", "C 1.23 3.64 0.04", "C 3.74 -2.01 -0.01", "C 3.64 2.18 0.01", "C -3.69 -0.61 0.00", "C -3.74 -2.01 -0.01", "C -2.47 -2.61 -0.02", "C -2.39 -0.08 0.02", "C -3.64 2.18 0.01", "C -2.38 1.40 0.08", "C 0.00 -3.90 -0.04", "C 1.20 -4.70 -0.04", "C -1.39 -1.67 -0.02", "C 0.00 -2.30 -0.04"], "deepest_minimum": ["Ag 0.52 -0.28 0.06", "C -1.17 2.27 0.04", "C 0.06 1.65 0.08", "C -1.21 3.69 0.02", "C 2.44 -4.14 -0.03", "C 1.19 -2.10 -0.01", "C 2.43 -2.72 -0.01", "C 2.47 0.24 0.07", "C 3.63 -0.54 0.04", "C 1.25 2.36 0.08", "C 2.49 1.63 0.07", "C 0.00 4.42 0.03", "C 1.25 3.75 0.05", "C 3.65 -1.98 0.01", "C 3.71 2.31 0.05", "C -3.67 -0.60 -0.01", "C -3.72 -2.01 -0.02", "C -2.47 -2.68 -0.03", "C -2.45 0.05 0.00", "C -3.63 2.21 0.00", "C -2.37 1.47 0.01", "C -0.04 -4.14 -0.05", "C 1.21 -4.84 -0.04", "C -1.30 -1.96 -0.02", "C -0.05 -2.71 -0.04"], "top_of_the_path": ["Ag 0.31 -0.29 1.45", "C -1.19 2.20 0.23", "C 0.02 1.59 0.53", "C -1.22 3.63 0.05", "C 2.44 -4.05 -0.03", "C 1.33 -1.75 -0.01", "C 2.46 -2.62 -0.01", "C 2.42 0.00 0.06", "C 3.69 -0.60 0.03", "C 1.21 2.24 0.22", "C 2.41 1.45 0.10", "C 0.00 4.35 0.04", "C 1.23 3.66 0.05", "C 3.72 -2.00 0.00", "C 3.66 2.20 0.01", "C -3.68 -0.61 -0.01", "C -3.75 -2.02 -0.03", "C -2.48 -2.62 -0.03", "C -2.39 -0.09 0.03", "C -3.63 2.17 0.02", "C -2.37 1.39 0.10", "C -0.01 -3.92 -0.04", "C 1.20 -4.71 -0.04", "C -1.39 -1.70 -0.03", "C -0.03 -2.35 -0.05"]}, "run_times": ["relaxation with r²SCAN+rVV10 in our DFT code (2 atoms): 4 s on 8 vCPUs (AMD EPYC).", "starting structures, relaxed by the learned potential PET-MAD-S 1.6 (69 atoms): 50 s on 4 vCPUs (AMD EPYC).", "r²SCAN+rVV10 relaxations in our DFT code, with searches for lower electronic states, 22 runs (69 to 70 atoms): 84 to 430 s each on 16 vCPUs (AMD EPYC).", "a search for resting places and paths, by the learned potential PET-MAD-S 1.6 (70 atoms): 286 s on 8 vCPUs (AMD EPYC).", "r²SCAN+rVV10 climbing elastic band in our DFT code, with a search for lower electronic states at its top (70 atoms): 713 s on 16 vCPUs (AMD EPYC).", "single points in our DFT code, with searches for lower electronic states, by r²SCAN+rVV10, rev-vdW-DF2, RPBE, 5 runs (1 to 70 atoms): 34 to 427 s each on 16 vCPUs (AMD EPYC).", "HSE06+rVV10 single point in our DFT code, started from r²SCAN+rVV10's, with searches for lower electronic states, 5 runs (1 to 70 atoms): 17 to 44 s each on one H200.", "single points in our DFT code, with searches for lower electronic states, by r²SCAN+rVV10 (69 atoms): 90 s on 16 vCPUs (AMD EPYC).", "r²SCAN+rVV10 relaxation of the solid metal in our DFT code (1 atoms): 7 s on 8 vCPUs (AMD EPYC)."]}